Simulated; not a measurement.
{"formula": "Ba2InHfO6", "space_group": "Fm-3m", "property": "electric field gradients and quadrupole couplings", "method": {"name": "r²SCAN", "program": "dft", "known_error": "In our tests on 74 crystals, none a known magnet or with a U, 83 quadrupole couplings lay typically 10% from the measured ones, but small ones can be far off, and in four salts with nearly degenerate d orbitals Fe's Mössbauer splittings were mostly 1.6 to 3 times too large."}, "notes": ["The gradients are for atoms at rest. Vzz is the tensor's principal value of largest size. A coupling is the size of eQVzz/h, for the isotope's tabulated quadrupole moment Q (Stone, IAEA, INDC(NDS)-0833, 2021).", "Spin–orbit coupling is left out, which can move the gradients at and beside In and Hf. In our tests it moved some heavy elements' by next to nothing, and Bi's in Bi₂Se₃ by over half.", "The gradients are those of the magnetic state, whose order, uneven filling of the orbitals or slight distortion can give a site a gradient or an asymmetry that the structure's symmetry forbids. Where it makes a site's atoms differ, the largest is given. An NQR line leaves out the hyperfine field of that order, which would split it.", "The remaining notes are on the crystal's structure and ground state.", "r²SCAN can give a metal moments that are too large, or that the real one lacks, and can choose the wrong order."], "caution": "The crystal's structure or ground state is in some doubt; see the notes after the results.", "structure": {"cell": {"a": 8.423}, "sites": [["Ba", "8c", 0.25, 0.25, 0.25], ["In", "4a", 0, 0, 0], ["Hf", "4b", 0.5, 0.5, 0.5], ["O", "24e", 0.2547, 0, 0]], "relaxed_in": "r²SCAN", "starting_structure": "a calculated one from the Alexandria database"}, "values": {"sites": {"Ba": {"Vzz_1e21_V_per_m2": 0.0}, "In": {"Vzz_1e21_V_per_m2": 0.0}, "Hf": {"Vzz_1e21_V_per_m2": 0.0}, "O": {"Vzz_1e21_V_per_m2": 2.75, "asymmetry": 0.0, "Vzz_axis": "along ⟨100⟩ (along its bonds to Hf and In)", "isotope": "17O", "quadrupole_coupling_size_MHz": 1.7, "highest_NQR_line_MHz": 0.51}}}, "ground_state": {"method": "r²SCAN", "program": "dft", "energy_above_hull_meV_per_atom": 67, "magnetic_order": "ferromagnetic"}, "notes_on_the_results": {"notes": ["Among the atoms of O, Vzz lies along 3 different directions.", "By Löwdin's projections, O's p orbital along the axis of Vzz holds 1.60 electrons, and the two across it 1.68 each on average. These counts move charge from anions to cations, so they compare only between sites with like neighbours, and to about 0.03 electron. In our tests an imbalance of under 0.2 electron followed the gradient poorly.", "The remaining notes are on the crystal's structure and ground state.", "The crystal's carriers and moments are those of holes in its anions' p bands. A functional without exact exchange spreads such holes too far, and so can a hybrid on the same symmetric structure. A real crystal would probably trap them, on single anions or in bonds between two, and not be a magnetic metal."]}, "run_times": {"this_property": ["r²SCAN single point with electric field gradients, 2 runs (10 atoms, spin-polarised): 20 s (11×11×11 k-mesh) and 29 s (14×14×14 k-mesh) on 16 vCPUs (Intel Xeon).", "r²SCAN single point (10 atoms, 9×9×9 k-mesh, spin-polarised): 59 s on 4 vCPUs (Intel Xeon).", "Together these used 17 vCPU-minutes."]}}